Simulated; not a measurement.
{"formula": "RbAmO2", "space_group": "R-3m", "property": "refractive index and optical absorption", "method": {"name": "r²SCAN by independent particles, moved to HSE06's gap, without excitons, local fields, phonons or spin–orbit coupling", "program": "dft", "known_error": "In our test on PbTe, whose gap spin–orbit coupling nearly closes, this method falsely made it a solar cell of 28% efficiency."}, "notes": ["Spin–orbit coupling, which is left out, splits a partly filled f shell, and may change the gap and this spectrum markedly.", "The onsets share the error of HSE06's gap. We have no test on such magnets, and in our tests on four magnetic dioxides of actinides HSE06 missed the measured gap by 0.3 eV on average.", "Coordinates of k are in the reciprocal axes of the conventional cell.", "The remaining notes are on the crystal's structure and ground state.", "Nearly all the compounds of Am from which the hull is built are copies of like elements' compounds, so a missing competing phase is likelier than usual.", "A partly filled 5f shell has several states in r²SCAN, and a calculation can end in one that is up to 0.1 eV per atom above the lowest, with another gap and another ranking of the magnetic orders. In our tests against measurement, r²SCAN bound trivalent americium too weakly, by about 0.8 eV for each Am atom, and tetravalent by 0.4. So it can make americium divalent where it really isn't.", "The ground state's moments on americium are the spins alone, without the orbital moments that spin–orbit coupling brings. In trivalent americium, the usual kind, the orbital moment cancels the spin, so americium may really have no moment.", "r²SCAN puts the filled 5f levels of americium too high and the empty ones too low, so the real gap may be much wider than r²SCAN's, as it was by 1.5 to 2 eV in our tests of three dioxides.", "r²SCAN can choose the wrong magnetic order, or give one to a crystal that really has none."], "caution": "Some of these results are doubtful; see the notes after them.", "structure": {"cell": {"a": 3.631, "c": 19.381}, "sites": [["Rb", "3a", 0, 0, 0], ["Am", "3b", 0, 0, 0.5], ["O", "6c", 0, 0, 0.2258]], "relaxed_in": "r²SCAN", "starting_structure": "a guess, made by putting other elements into another crystal's structure, with its cell estimated from like compounds, by learned potentials and a fit to DFT's volumes"}, "values": {"refractive_index_at_long_wavelengths": 2.08, "electronic_permittivity": 4.32, "refractive_index_at_589_nm": 2.34, "refractive_index_at_589_nm_by_polarisation": {"across c": 2.51, "along c": 1.96}, "birefringence_at_long_wavelengths": 0.274, "birefringence_at_589_nm": 0.546, "abbe_number": null, "onset_of_direct_absorption_at_1_per_μm_eV": 2.23, "onset_above_band_gap_eV": 0.05, "onset_of_direct_absorption_at_10_per_μm_eV": 2.5, "direct_absorption_at_589_nm_per_μm": 0, "efficiency_of_an_ideal_solar_cell_0.5_μm_thick_by_direct_absorption_percent": 16.9}, "ground_state": {"method": "r²SCAN", "program": "dft", "energy_above_hull_meV_per_atom": 0, "magnetic_order": "ferromagnetic", "kind_of_order_is_decided_in_this_method": false}, "notes_on_the_results": {"notes": ["Spin–orbit coupling takes much of r²SCAN's gap, so this spectrum, which lacks it, may be far from the real one.", "Every transition is moved up by 1.62 eV, which makes the least direct gap 2.18 eV, as in HSE06. That is also its band gap.", "The transition across r²SCAN's least direct gap, at the zone-boundary point k = (0, 0, 1.5), is forbidden or nearly so: its Kane energy 2|p|²/m is under 0.01 eV. No transition at that point up to 3.0 eV higher has a mean Kane energy of 1 eV.", "Some polarisation reaches 1 per μm at 2.21 eV, and at 2.45 eV all of them do, a spread of 0.24 eV. By axis, it is first reached at 2.21 eV across c and 2.45 eV along c. In between, the strongest absorption falls back to 1.6 per μm, at 2.34 eV.", "Up to 9 eV, the mean ε₂, smoothed by 0.1 eV, has peaks of 4.8 at 2.6 eV, 1.6 at 4.5 eV and 2.3 at 5.6 eV.", "The mean index rises by 0.8413 from 656 to 486 nm, for an Abbe number of 1.6, which doesn't count, since the crystal absorbs at or near those wavelengths.", "Sunlight (AM1.5G) offers 11.0 mA/cm² above the band gap of 2.18 eV, of which a film 500 nm thick on a mirror, with no reflection at its front, absorbs 9.8. With only the radiative loss of a perfect absorber with that gap, a film's efficiency would be 16.9%. That is as uncertain as the absorption near the edge.", "The shift exceeds the gap that it corrects, so the strength of the absorption near the edge is uncertain. Where that absorption is strong, the index is uncertain too, even at long wavelengths. In a magnet one shift for all transitions is crude, and those within an ion's own shell, which colour many such crystals, are missing. With Am, spin–orbit coupling could lower the edge by anything from almost nothing to about 1.2 eV, and no value from this spectrum is corrected for that. If p, d or f levels of Am form a band edge, spin–orbit coupling mixes them, which can brighten a weak or forbidden transition, though not one that parity forbids, and can shrink the spread between polarisations. r²SCAN misplaces the f levels of Am, so the transitions from or to them are unreliable.", "The remaining notes are on the crystal's structure and ground state.", "The magnetic order is undecided, since the lowest states are too close to rank with confidence."]}, "run_times": {"this_property": ["HSE06 single point with band energies, 2 runs (4 atoms, 108 k-points, bands at 3 k-points, spin-polarised): 35 to 53 s each on 16 vCPUs (Intel Xeon).", "PBEsol+U single point, 2 runs (4 atoms, 32 k-points, spin-polarised): 3 to 6 s each on 4 vCPUs (Intel Xeon).", "PBEsol+U search for the lowest filling of the orbitals (4 atoms, 32 k-points, spin-polarised, light settings): 6 s on 4 vCPUs (Intel Xeon).", "r²SCAN single point with independent-particle optics, 2 runs (4 atoms, 3,200 k-points, spin-polarised): 35 s (1 k-point for the optics, 19 empty bands) and 61 s (28 empty bands, k·p interpolation between the k-points) on 16 vCPUs.", "Together these used 50 vCPU-minutes."]}}